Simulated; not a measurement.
{"formula": "TiBe12", "space_group": "I4/mmm", "property": "relaxed structure and ground state", "method": {"name": "r²SCAN+rVV10", "program": "dft", "in_general": "The crystal is relaxed with density functional theory in a plane-wave PAW code, using r²SCAN+rVV10, with spin. That is r²SCAN, a meta-GGA functional, with the nonlocal rVV10 term for dispersion forces. DFT starts from a learned potential's guess (PET-MAD or PET-OMat) where that lies near the starting structure, and from the starting structure too where the guess goes far. A few collinear magnetic orders are tried wherever a moment survives, and the relaxation keeps the starting symmetry unless such an order lowers it. All this is at 0 K, for perfectly ordered crystals, without zero-point energy, spin–orbit coupling or a Hubbard U."}, "structure": {"cell": {"a": 7.317, "c": 4.149}, "sites": [["Ti", "2a", 0, 0, 0], ["Be", "8f", 0.25, 0.25, 0.25], ["Be", "8i", 0.3512, 0, 0], ["Be", "8j", 0.283, 0.5, 0]], "relaxed_in": "r²SCAN+rVV10", "starting_structure": "a calculated one from the Materials Project", "before_relaxation": {"space_group": "I4/mmm", "cell": {"a": 7.325, "c": 4.164}, "sites": [["Ti", "2a", 0, 0, 0], ["Be", "8f", 0.25, 0.25, 0.25], ["Be", "8i", 0.3508, 0, 0], ["Be", "8j", 0.2829, 0.5, 0]]}}, "values": {"volume_Å3_per_atom": 8.54, "density_g_per_cm3": 2.33, "formation_energy_eV_per_atom": -0.156, "cohesive_energy_eV_per_atom": 4.12, "band_gap_eV": 0.0, "magnetic_order": "none"}, "notes_on_the_results": {"notes": ["Relaxed TiBe₁₂: space group I4/mmm, 13 atoms in the primitive cell, 8.54 Å³ per atom, 2.33 g/cm³", "Neighbours: Ti has 20 Be (4 at 2.57, 8 at 2.61 and 8 at 2.79 Å). Be1 has 10 Be (2 at 2.07, 4 at 2.12 and 4 at 2.23 Å) and 2 Ti at 2.79 Å [icosahedron]. Be2 has 13 Be at 2.18 to 2.58 Å and 1 Ti at 2.57 Å. Be3 has 10 Be at 2.12 to 2.34 Å and 2 Ti at 2.61 Å [distorted icosahedron].", "Formation energy: −0.156 eV per atom, from ω-Ti (space group P6/mmm, lower in r²SCAN+rVV10 than its usual form) and hcp Be (space group P6_3/mmc).", "Magnetism: no moments. No lower state came from starting with parallel or opposed spins.", "Band gap (r²SCAN+rVV10): none, so it is a metal. The density of states at the Fermi level, averaged over about 0.1 eV, is 0.22 per eV per atom."]}, "run_times": {"this_calculation": ["r²SCAN+rVV10 single point, 6 runs (13 atoms): from 4 s (320 k-points, light settings) to 34 s (768 k-points) on 4 vCPUs, summing to 2.0 min.", "r²SCAN+rVV10 single point, 3 runs (26 atoms, spin-polarised, light settings): from 4 s to 7 s (both of those: 160 k-points) on 16 vCPUs (AMD EPYC), summing to 16 s.", "r²SCAN+rVV10 relaxation, 2 runs (13 atoms, 6 steps): 4 s (768 k-points) and 13 s (360 k-points) on 16 vCPUs.", "r²SCAN+rVV10 single point with band energies (13 atoms, 384 k-points, bands at 195 k-points): 9 s on 16 vCPUs (Intel Xeon).", "Together these used 19 vCPU-minutes."]}}